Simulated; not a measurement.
{"material": "amorphous Si₀.₆Sr₀.₄O₁.₆ on 4H-SiC", "family": "amorphous insulators on GaN and silicon carbide", "design": {"channel": "4H-SiC", "host": "Si", "guest": "Sr", "share": 0.4, "nitrogen": 0}, "what": "one periodic stack of amorphous Si₀.₆Sr₀.₄O₁.₆ and 4H-SiC(0001), with two interfaces", "formula": "Sr16C120H24O76Si144", "method": "Quenched from the melt with the learned potential PET-MAD, and partly relaxed in r²SCAN with the channel's inner planes held. The barriers use this stack's line-up, HSE06 edges for the channel, and dielectric-dependent PBE0 edges for the vibrating glass. The channel is two mirrored halves, whose backs are capped with hydrogen and face each other across a gap.", "check_against_measurements": {"summary": "Barriers for holes were compared with 18 photoemission values from three groups, mostly of simple oxides on GaN. A change of insulator within one group's values was 0.63 eV off, against 1.03 eV for predicting no change, but among the metal oxides alone it was hardly better than predicting no change. Barriers for electrons failed the same check (1.6 eV off, no better than no change), and oxynitrides, the interface's own dipole and the other properties are unchecked.", "properties": {"barrier for holes": {"bar": "missed, with an error in a change of 0.63 eV, where 0.5 was allowed and predicting no change gives 1.03", "least_change_taken_as_resolved": "0.65 eV"}}, "failed": {"barrier for electrons": "an error in a change of 1.63 eV, against a bar of 0.50 and 1.60 for predicting no change"}}, "known_limit": "Against 12 measured cases on GaN and SiC, ten of this method's conduction edges were within about 0.8 eV, as often high as low. MgO's was about 3 eV too low, and that of an oxide of Al and Ti 1.5 eV too high. So a change in the barrier for electrons between insulators was no better than predicting none.", "caveats": ["By our own rule, a cell is partly crystallised if its cations' strongest Bragg peak is over half a perfect crystal's. Glassy ones have 0.15 to 0.4 of it, and some lie between.", "The hybrid's gaps of these glasses can miss those of real films by about 2 eV either way. Silica's is 9.9 eV against a measured 8.9 (Afanas'ev and Stesmans, 2000), and MgO's barriers on GaN are 2.3 eV for holes and 0.1 for electrons, against a measured 1.2 and 2.8 (Supardan and colleagues, 2019)."], "against_photoemission": "This very pair wasn't compared. In the check's SiO₂ on 4H-SiC, the insulator's conduction edge over the channel's valence edge is 0.13 eV above one group's measured value, and the barrier for holes is 0.88 eV above one group's measured value. This design may miss by another amount.", "quench_ps": 13.8, "partly_crystallised": false, "strongest_bragg_peak_of_the_cations": 0.184, "barriers_ev": {"electrons": 1.78, "holes": 2.799}, "r2scan_gap_at_one_k_point_ev": 2.454, "largest_force_left_ev_angstrom": 0.124, "structure_from_learned_potential": {"lattice_angstrom": [[9.228, 5.328, 0.0], [-9.228, 5.328, 0.0], [0.0, 0.0, 46.922]], "sites_fractional": [["Si", 0.9979, 0.4992, 0.5827], ["Si", 0.1627, 0.8321, 0.5818], ["Si", 0.0026, 0.9987, 0.5831], ["Si", 0.1687, 0.3329, 0.5868], ["Si", 0.3289, 0.665, 0.5828], ["Si", 0.3333, 0.1638, 0.584], ["Si", 0.5046, 0.5095, 0.5859], ["Si", 0.6721, 0.8315, 0.583], ["Si", 0.4976, 0.9896, 0.5848], ["Si", 0.669, 0.3325, 0.5848], ["Si", 0.8299, 0.664, 0.5833], ["Si", 0.8345, 0.1687, 0.5841], ["C", 0.1632, 0.6654, 0.5699], ["C", 0.3354, 0.9982, 0.5705], ["C", 0.1692, 0.1684, 0.571], ["C", 0.3328, 0.4986, 0.572], ["C", 0.5011, 0.8291, 0.5705], ["C", 0.5012, 0.3358, 0.5738], ["C", 0.666, 0.6657, 0.5691], ["C", 0.8361, 0.0027, 0.5715], ["C", 0.6632, 0.1621, 0.5716], ["C", 0.8313, 0.4967, 0.5699], ["C", 0.9972, 0.8315, 0.5691], ["C", 0.003, 0.3333, 0.5711], ["Si", 0.1656, 0.6662, 0.5298], ["Si", 0.334, 1.0, 0.5302], ["Si", 0.1672, 0.1675, 0.5306], ["Si", 0.3332, 0.4994, 0.531], ["Si", 0.5003, 0.8326, 0.5302], ["Si", 0.5005, 0.3344, 0.5313], ["Si", 0.666, 0.6662, 0.5299], ["Si", 0.8339, 0.0007, 0.5305], ["Si", 0.6657, 0.1657, 0.5307], ["Si", 0.8327, 0.4992, 0.5301], ["Si", 0.9992, 0.8329, 0.5297], ["Si", 0.001, 0.3332, 0.5306], ["C", 0.1667, 0.5, 0.5171], ["C", 0.3333, 0.8333, 0.5171], ["C", 0.1667, 1.0, 0.5171], ["C", 0.3333, 0.3333, 0.5171], ["C", 0.5, 0.6667, 0.5171], ["C", 0.5, 0.1667, 0.5171], ["C", 0.6667, 0.5, 0.5171], ["C", 0.8333, 0.8333, 0.5171], ["C", 0.6667, 1.0, 0.5171], ["C", 0.8333, 0.3333, 0.5171], ["C", 0.0, 0.6667, 0.5171], ["C", 0.0, 0.1667, 0.5171], ["Si", 0.1667, 0.5, 0.4767], ["Si", 0.3333, 0.8333, 0.4767], ["Si", 0.1667, 1.0, 0.4767], ["Si", 0.3333, 0.3333, 0.4767], ["Si", 0.5, 0.6667, 0.4767], ["Si", 0.5, 0.1667, 0.4767], ["Si", 0.6667, 0.5, 0.4767], ["Si", 0.8333, 0.8333, 0.4767], ["Si", 0.6667, 1.0, 0.4767], ["Si", 0.8333, 0.3333, 0.4767], ["Si", 0.0, 0.6667, 0.4767], ["Si", 0.0, 0.1667, 0.4767], ["C", 0.1667, 0.6667, 0.4633], ["C", 0.3333, 0.0, 0.4633], ["C", 0.1667, 0.1667, 0.4633], ["C", 0.3333, 0.5, 0.4633], ["C", 0.5, 0.8333, 0.4633], ["C", 0.5, 0.3333, 0.4633], ["C", 0.6667, 0.6667, 0.4633], ["C", 0.8333, 0.0, 0.4633], ["C", 0.6667, 0.1667, 0.4633], ["C", 0.8333, 0.5, 0.4633], ["C", 0.0, 0.8333, 0.4633], ["C", 0.0, 0.3333, 0.4633], ["Si", 0.1667, 0.6667, 0.423], ["Si", 0.3333, 0.0, 0.423], ["Si", 0.1667, 0.1667, 0.423], ["Si", 0.3333, 0.5, 0.423], ["Si", 0.5, 0.8333, 0.423], ["Si", 0.5, 0.3333, 0.423], ["Si", 0.6667, 0.6667, 0.423], ["Si", 0.8333, 0.0, 0.423], ["Si", 0.6667, 0.1667, 0.423], ["Si", 0.8333, 0.5, 0.423], ["Si", 0.0, 0.8333, 0.423], ["Si", 0.0, 0.3333, 0.423], ["C", 1.0, 0.5, 0.4098], ["C", 0.1667, 0.8333, 0.4098], ["C", 0.0, 0.0, 0.4098], ["C", 0.1667, 0.3333, 0.4098], ["C", 0.3333, 0.6667, 0.4098], ["C", 0.3333, 0.1667, 0.4098], ["C", 0.5, 0.5, 0.4098], ["C", 0.6667, 0.8333, 0.4098], ["C", 0.5, 1.0, 0.4098], ["C", 0.6667, 0.3333, 0.4098], ["C", 0.8333, 0.6667, 0.4098], ["C", 0.8333, 0.1667, 0.4098], ["Si", 1.0, 0.5, 0.3694], ["Si", 0.1667, 0.8333, 0.3694], ["Si", 0.0, 0.0, 0.3694], ["Si", 0.1667, 0.3333, 0.3694], ["Si", 0.3333, 0.6667, 0.3694], ["Si", 0.3333, 0.1667, 0.3694], ["Si", 0.5, 0.5, 0.3694], ["Si", 0.6667, 0.8333, 0.3694], ["Si", 0.5, 1.0, 0.3694], ["Si", 0.6667, 0.3333, 0.3694], ["Si", 0.8333, 0.6667, 0.3694], ["Si", 0.8333, 0.1667, 0.3694], ["C", 0.1667, 0.6667, 0.356], ["C", 0.3333, 0.0, 0.356], ["C", 0.1667, 0.1667, 0.356], ["C", 0.3333, 0.5, 0.356], ["C", 0.5, 0.8333, 0.356], ["C", 0.5, 0.3333, 0.356], ["C", 0.6667, 0.6667, 0.356], ["C", 0.8333, 0.0, 0.356], ["C", 0.6667, 0.1667, 0.356], ["C", 0.8333, 0.5, 0.356], ["C", 0.0, 0.8333, 0.356], ["C", 0.0, 0.3333, 0.356], ["H", 0.1667, 0.6667, 0.3332], ["H", 0.3333, 0.0, 0.3332], ["H", 0.1667, 0.1667, 0.3332], ["H", 0.3333, 0.5, 0.3332], ["H", 0.5, 0.8333, 0.3332], ["H", 0.5, 0.3333, 0.3332], ["H", 0.6667, 0.6667, 0.3332], ["H", 0.8333, 0.0, 0.3332], ["H", 0.6667, 0.1667, 0.3332], ["H", 0.8333, 0.5, 0.3332], ["H", 0.0, 0.8333, 0.3332], ["H", 0.0, 0.3333, 0.3332], ["Si", 1.0, 0.5013, 0.0009], ["Si", 0.1665, 0.8381, 1.0], ["Si", 0.0016, 0.0036, 0.0009], ["Si", 0.1652, 0.3347, 0.9984], ["Si", 0.3344, 0.6695, 0.9991], ["Si", 0.3323, 0.1693, 0.0002], ["Si", 0.4991, 0.5053, 0.9961], ["Si", 0.6718, 0.8412, 0.0], ["Si", 0.504, 0.006, 0.9998], ["Si", 0.6687, 0.3366, 0.0006], ["Si", 0.8334, 0.6674, 0.0005], ["Si", 0.8318, 0.1667, 1.0], ["C", 0.1677, 0.6704, 0.0124], ["C", 0.3356, 0.0029, 0.013], ["C", 0.1676, 0.1691, 0.0139], ["C", 0.334, 0.5032, 0.0123], ["C", 0.5019, 0.8372, 0.0127], ["C", 0.5002, 0.3373, 0.0116], ["C", 0.667, 0.6702, 0.0118], ["C", 0.8364, 0.0035, 0.0141], ["C", 0.6672, 0.1703, 0.0139], ["C", 0.8336, 0.5024, 0.0145], ["C", 0.9991, 0.8343, 0.0137], ["C", 0.9984, 0.3342, 0.013], ["Si", 0.167, 0.6673, 0.0534], ["Si", 0.334, 0.0006, 0.0535], ["Si", 0.167, 0.1674, 0.0537], ["Si", 0.3337, 0.5005, 0.0527], ["Si", 0.5002, 0.8337, 0.0533], ["Si", 0.4996, 0.3343, 0.0529], ["Si", 0.6662, 0.6671, 0.053], ["Si", 0.8341, 0.0006, 0.0539], ["Si", 0.6667, 0.1674, 0.0538], ["Si", 0.8333, 0.5002, 0.0542], ["Si", 0.9997, 0.8332, 0.0538], ["Si", 0.9997, 0.3332, 0.0533], ["C", 0.1667, 0.5, 0.067], ["C", 0.3333, 0.8333, 0.067], ["C", 0.1667, 1.0, 0.067], ["C", 0.3333, 0.3333, 0.067], ["C", 0.5, 0.6667, 0.067], ["C", 0.5, 0.1667, 0.067], ["C", 0.6667, 0.5, 0.067], ["C", 0.8333, 0.8333, 0.067], ["C", 0.6667, 1.0, 0.067], ["C", 0.8333, 0.3333, 0.067], ["C", 0.0, 0.6667, 0.067], ["C", 0.0, 0.1667, 0.067], ["Si", 0.1667, 0.5, 0.1073], ["Si", 0.3333, 0.8333, 0.1073], ["Si", 0.1667, 1.0, 0.1073], ["Si", 0.3333, 0.3333, 0.1073], ["Si", 0.5, 0.6667, 0.1073], ["Si", 0.5, 0.1667, 0.1073], ["Si", 0.6667, 0.5, 0.1073], ["Si", 0.8333, 0.8333, 0.1073], ["Si", 0.6667, 1.0, 0.1073], ["Si", 0.8333, 0.3333, 0.1073], ["Si", 0.0, 0.6667, 0.1073], ["Si", 0.0, 0.1667, 0.1073], ["C", 0.1667, 0.6667, 0.1208], ["C", 0.3333, 0.0, 0.1208], ["C", 0.1667, 0.1667, 0.1208], ["C", 0.3333, 0.5, 0.1208], ["C", 0.5, 0.8333, 0.1208], ["C", 0.5, 0.3333, 0.1208], ["C", 0.6667, 0.6667, 0.1208], ["C", 0.8333, 0.0, 0.1208], ["C", 0.6667, 0.1667, 0.1208], ["C", 0.8333, 0.5, 0.1208], ["C", 0.0, 0.8333, 0.1208], ["C", 0.0, 0.3333, 0.1208], ["Si", 0.1667, 0.6667, 0.161], ["Si", 0.3333, 0.0, 0.161], ["Si", 0.1667, 0.1667, 0.161], ["Si", 0.3333, 0.5, 0.161], ["Si", 0.5, 0.8333, 0.161], ["Si", 0.5, 0.3333, 0.161], ["Si", 0.6667, 0.6667, 0.161], ["Si", 0.8333, 0.0, 0.161], ["Si", 0.6667, 0.1667, 0.161], ["Si", 0.8333, 0.5, 0.161], ["Si", 0.0, 0.8333, 0.161], ["Si", 0.0, 0.3333, 0.161], ["C", 1.0, 0.5, 0.1743], ["C", 0.1667, 0.8333, 0.1743], ["C", 0.0, 0.0, 0.1743], ["C", 0.1667, 0.3333, 0.1743], ["C", 0.3333, 0.6667, 0.1743], ["C", 0.3333, 0.1667, 0.1743], ["C", 0.5, 0.5, 0.1743], ["C", 0.6667, 0.8333, 0.1743], ["C", 0.5, 1.0, 0.1743], ["C", 0.6667, 0.3333, 0.1743], ["C", 0.8333, 0.6667, 0.1743], ["C", 0.8333, 0.1667, 0.1743], ["Si", 1.0, 0.5, 0.2146], ["Si", 0.1667, 0.8333, 0.2146], ["Si", 0.0, 0.0, 0.2146], ["Si", 0.1667, 0.3333, 0.2146], ["Si", 0.3333, 0.6667, 0.2146], ["Si", 0.3333, 0.1667, 0.2146], ["Si", 0.5, 0.5, 0.2146], ["Si", 0.6667, 0.8333, 0.2146], ["Si", 0.5, 1.0, 0.2146], ["Si", 0.6667, 0.3333, 0.2146], ["Si", 0.8333, 0.6667, 0.2146], ["Si", 0.8333, 0.1667, 0.2146], ["C", 0.1667, 0.6667, 0.2281], ["C", 0.3333, 0.0, 0.2281], ["C", 0.1667, 0.1667, 0.2281], ["C", 0.3333, 0.5, 0.2281], ["C", 0.5, 0.8333, 0.2281], ["C", 0.5, 0.3333, 0.2281], ["C", 0.6667, 0.6667, 0.2281], ["C", 0.8333, 0.0, 0.2281], ["C", 0.6667, 0.1667, 0.2281], ["C", 0.8333, 0.5, 0.2281], ["C", 0.0, 0.8333, 0.2281], ["C", 0.0, 0.3333, 0.2281], ["H", 0.1667, 0.6667, 0.2509], ["H", 0.3333, 0.0, 0.2509], ["H", 0.1667, 0.1667, 0.2509], ["H", 0.3333, 0.5, 0.2509], ["H", 0.5, 0.8333, 0.2509], ["H", 0.5, 0.3333, 0.2509], ["H", 0.6667, 0.6667, 0.2509], ["H", 0.8333, 0.0, 0.2509], ["H", 0.6667, 0.1667, 0.2509], ["H", 0.8333, 0.5, 0.2509], ["H", 0.0, 0.8333, 0.2509], ["H", 0.0, 0.3333, 0.2509], ["O", 0.107, 0.7311, 0.7654], ["O", 0.5013, 0.7396, 0.6547], ["O", 0.9854, 0.2083, 0.8898], ["Si", 0.3599, 0.5872, 0.872], ["O", 0.2877, 0.6757, 0.7941], ["O", 0.8317, 0.645, 0.9648], ["O", 0.6989, 0.6829, 0.6678], ["O", 0.2626, 0.7893, 0.9195], ["Si", 0.6614, 0.0015, 0.9485], ["O", 0.2351, 0.4147, 0.8716], ["Sr", 0.4551, 0.1103, 0.9141], ["O", 0.7202, 0.0993, 0.9177], ["Si", 0.8103, 0.0817, 0.8911], ["O", 0.157, 0.3267, 0.965], ["Si", 0.1654, 0.9937, 0.6312], ["O", 0.9828, 0.5057, 0.966], ["Si", 0.843, 0.2912, 0.8471], ["O", 0.1264, 0.155, 0.8489], ["O", 0.0159, 0.9991, 0.9658], ["Sr", 0.0447, 0.3511, 0.7696], ["O", 0.2726, 0.3018, 0.6746], ["O", 0.1344, 0.4451, 0.6714], ["O", 0.7477, 0.1328, 0.8626], ["O", 0.6943, 0.8188, 0.7176], ["O", 0.1588, 0.8466, 0.6166], ["O", 0.1645, 0.8644, 0.9652], ["Si", 0.2679, 0.2069, 0.7017], ["O", 0.0296, 0.5964, 0.6962], ["O", 0.0006, 0.312, 0.8378], ["O", 0.4981, 0.1232, 0.803], ["O", 0.7499, 0.5821, 0.8768], ["O", 0.3166, 0.1357, 0.6192], ["Sr", 0.7484, 0.8941, 0.7714], ["Si", 0.2132, 0.7762, 0.8864], ["Si", 0.1371, 0.305, 0.6566], ["O", 0.9036, 0.754, 0.7053], ["O", 0.4101, 0.6318, 0.837], ["O", 0.8438, 0.503, 0.92], ["Si", 0.5663, 0.4633, 0.872], ["O", 0.1779, 0.337, 0.6219], ["Sr", 0.839, 0.078, 0.7009], ["O", 0.7755, 0.3144, 0.8185], ["O", 0.6888, 0.8279, 0.6175], ["O", 0.1036, 0.066, 0.7101], ["Si", 0.4003, 0.8006, 0.6401], ["Si", 0.9992, 0.4361, 0.6901], ["O", 0.5305, 0.6722, 0.7848], ["Si", 0.0775, 0.8562, 0.7823], ["Sr", 0.0289, 0.9348, 0.874], ["Sr", 0.1728, 0.865, 0.7076], ["O", 0.8142, 0.6559, 0.6168], ["O", 0.1593, 0.9676, 0.6638], ["Si", 0.8441, 0.3406, 0.6321], ["Si", 0.838, 0.4998, 0.9538], ["O", 0.5251, 0.0168, 0.9643], ["O", 0.6658, 0.3457, 0.7692], ["Si", 0.6636, 0.2264, 0.7922], ["Sr", 0.3261, 0.2081, 0.8187], ["Si", 0.8746, 0.5471, 0.887], ["Sr", 0.4451, 0.7606, 0.7054], ["O", 0.6919, 0.3555, 0.9652], ["Sr", 0.9538, 0.6903, 0.6561], ["Sr", 0.5327, 0.1094, 0.7385], ["Si", 0.3836, 0.5918, 0.8035], ["Si", 0.3672, 0.7297, 0.9316], ["O", 0.3709, 0.8566, 0.7465], ["O", 0.0333, 0.6959, 0.8839], ["O", 0.3281, 0.8332, 0.6663], ["O", 0.5947, 0.0317, 0.6979], ["O", 0.6831, 0.8678, 0.965], ["O", 0.3883, 0.1602, 0.7027], ["O", 0.9882, 0.1116, 0.7573], ["O", 0.2692, 0.2709, 0.736], ["O", 0.8726, 0.4186, 0.8693], ["Si", 0.734, 0.703, 0.7039], ["O", 0.1577, 0.9042, 0.8123], ["O", 0.3125, 0.1491, 0.9646], ["O", 0.7238, 0.1319, 0.7756], ["O", 0.3313, 0.6786, 0.9642], ["O", 0.5256, 0.3958, 0.8412], ["O", 0.3478, 0.5998, 0.9107], ["O", 0.6898, 0.3273, 0.6204], ["O", 0.8014, 0.928, 0.8907], ["O", 0.5029, 0.5141, 0.9619], ["O", 0.2944, 0.4205, 0.7952], ["O", 0.518, 0.543, 0.6207], ["Sr", 0.8666, 0.5548, 0.7397], ["O", 0.3105, 0.6741, 0.6171], ["Si", 0.0901, 0.2715, 0.8614], ["Sr", 0.3705, 0.8876, 0.8271], ["O", 0.5331, 0.8573, 0.9265], ["O", 0.8034, 0.1383, 0.9661], ["O", 0.6448, 0.5486, 0.7199], ["O", 0.8538, 0.3619, 0.666], ["O", 0.0268, 0.9982, 0.6175], ["Si", 0.1226, 0.1083, 0.7443], ["Si", 0.2516, 0.7084, 0.7614], ["Si", 0.1595, 0.0051, 0.9519], ["O", 0.9901, 0.1643, 0.6622], ["O", 0.2816, 0.9346, 0.8726], ["O", 0.5144, 0.584, 0.8794], ["O", 0.5105, 0.3483, 0.8982], ["O", 0.4862, 0.9562, 0.6203], ["O", 0.2738, 0.6873, 0.8686], ["Si", 0.6125, 0.6916, 0.6399], ["O", 0.8363, 0.1952, 0.6189], ["O", 0.1766, 0.0314, 0.9186], ["Sr", 0.6606, 0.7008, 0.9247], ["O", 0.9088, 0.7945, 0.7779], ["Sr", 0.5026, 0.4548, 0.7615], ["Sr", 0.3009, 0.3537, 0.9272], ["Sr", 0.504, 0.1198, 0.6624], ["O", 0.1732, 0.0067, 0.7609], ["O", 0.9792, 0.4869, 0.618], ["O", 0.214, 0.5715, 0.7424], ["O", 0.9389, 0.3358, 0.718]]}, "structure_after_r2scan": {"lattice_angstrom": [[9.228, 5.328, 0.0], [-9.228, 5.328, 0.0], [0.0, 0.0, 46.922]], "sites_fractional": [["Si", 0.9982, 0.4987, 0.5828], ["Si", 0.1628, 0.8316, 0.5821], ["Si", 0.0026, 0.998, 0.5833], ["Si", 0.1694, 0.3324, 0.5868], ["Si", 0.3292, 0.6648, 0.5831], ["Si", 0.333, 0.1627, 0.5845], ["Si", 0.5044, 0.5086, 0.586], ["Si", 0.6722, 0.8312, 0.5832], ["Si", 0.498, 0.9894, 0.5848], ["Si", 0.669, 0.3318, 0.585], ["Si", 0.8295, 0.6635, 0.5837], ["Si", 0.8346, 0.1681, 0.5841], ["C", 0.1636, 0.6651, 0.5701], ["C", 0.3354, 0.9978, 0.5707], ["C", 0.1691, 0.1678, 0.5711], ["C", 0.333, 0.4986, 0.5721], ["C", 0.5013, 0.8287, 0.5706], ["C", 0.501, 0.3349, 0.5741], ["C", 0.6661, 0.6653, 0.5693], ["C", 0.8362, 0.0022, 0.5716], ["C", 0.6633, 0.1617, 0.5717], ["C", 0.8315, 0.4966, 0.5701], ["C", 0.9971, 0.8306, 0.5694], ["C", 0.0033, 0.3329, 0.5712], ["Si", 0.1654, 0.6661, 0.53], ["Si", 0.334, 0.9998, 0.5304], ["Si", 0.1672, 0.1673, 0.5308], ["Si", 0.3333, 0.4994, 0.5311], ["Si", 0.5004, 0.8324, 0.5304], ["Si", 0.5004, 0.3341, 0.5314], ["Si", 0.6661, 0.6661, 0.53], ["Si", 0.8341, 0.0006, 0.5306], ["Si", 0.6656, 0.1655, 0.5308], ["Si", 0.8327, 0.4993, 0.5303], ["Si", 0.999, 0.8325, 0.53], ["Si", 0.0012, 0.3331, 0.5307], ["C", 0.1667, 0.5, 0.5171], ["C", 0.3333, 0.8333, 0.5171], ["C", 0.1667, 1.0, 0.5171], ["C", 0.3333, 0.3333, 0.5171], ["C", 0.5, 0.6667, 0.5171], ["C", 0.5, 0.1667, 0.5171], ["C", 0.6667, 0.5, 0.5171], ["C", 0.8333, 0.8333, 0.5171], ["C", 0.6667, 1.0, 0.5171], ["C", 0.8333, 0.3333, 0.5171], ["C", 0.0, 0.6667, 0.5171], ["C", 0.0, 0.1667, 0.5171], ["Si", 0.1667, 0.5, 0.4767], ["Si", 0.3333, 0.8333, 0.4767], ["Si", 0.1667, 1.0, 0.4767], ["Si", 0.3333, 0.3333, 0.4767], ["Si", 0.5, 0.6667, 0.4767], ["Si", 0.5, 0.1667, 0.4767], ["Si", 0.6667, 0.5, 0.4767], ["Si", 0.8333, 0.8333, 0.4767], ["Si", 0.6667, 1.0, 0.4767], ["Si", 0.8333, 0.3333, 0.4767], ["Si", 0.0, 0.6667, 0.4767], ["Si", 0.0, 0.1667, 0.4767], ["C", 0.1667, 0.6667, 0.4633], ["C", 0.3333, 0.0, 0.4633], ["C", 0.1667, 0.1667, 0.4633], ["C", 0.3333, 0.5, 0.4633], ["C", 0.5, 0.8333, 0.4633], ["C", 0.5, 0.3333, 0.4633], ["C", 0.6667, 0.6667, 0.4633], ["C", 0.8333, 0.0, 0.4633], ["C", 0.6667, 0.1667, 0.4633], ["C", 0.8333, 0.5, 0.4633], ["C", 0.0, 0.8333, 0.4633], ["C", 0.0, 0.3333, 0.4633], ["Si", 0.1667, 0.6667, 0.423], ["Si", 0.3333, 0.0, 0.423], ["Si", 0.1667, 0.1667, 0.423], ["Si", 0.3333, 0.5, 0.423], ["Si", 0.5, 0.8333, 0.423], ["Si", 0.5, 0.3333, 0.423], ["Si", 0.6667, 0.6667, 0.423], ["Si", 0.8333, 0.0, 0.423], ["Si", 0.6667, 0.1667, 0.423], ["Si", 0.8333, 0.5, 0.423], ["Si", 0.0, 0.8333, 0.423], ["Si", 0.0, 0.3333, 0.423], ["C", 1.0, 0.5, 0.4098], ["C", 0.1667, 0.8333, 0.4098], ["C", 0.0, 0.0, 0.4098], ["C", 0.1667, 0.3333, 0.4098], ["C", 0.3333, 0.6667, 0.4098], ["C", 0.3333, 0.1667, 0.4098], ["C", 0.5, 0.5, 0.4098], ["C", 0.6667, 0.8333, 0.4098], ["C", 0.5, 1.0, 0.4098], ["C", 0.6667, 0.3333, 0.4098], ["C", 0.8333, 0.6667, 0.4098], ["C", 0.8333, 0.1667, 0.4098], ["Si", 1.0, 0.5, 0.3694], ["Si", 0.1667, 0.8333, 0.3694], ["Si", 0.0, 0.0, 0.3694], ["Si", 0.1667, 0.3333, 0.3694], ["Si", 0.3333, 0.6667, 0.3694], ["Si", 0.3333, 0.1667, 0.3694], ["Si", 0.5, 0.5, 0.3694], ["Si", 0.6667, 0.8333, 0.3694], ["Si", 0.5, 1.0, 0.3694], ["Si", 0.6667, 0.3333, 0.3694], ["Si", 0.8333, 0.6667, 0.3694], ["Si", 0.8333, 0.1667, 0.3694], ["C", 0.1667, 0.6667, 0.356], ["C", 0.3333, 0.0, 0.356], ["C", 0.1667, 0.1667, 0.356], ["C", 0.3333, 0.5, 0.356], ["C", 0.5, 0.8333, 0.356], ["C", 0.5, 0.3333, 0.356], ["C", 0.6667, 0.6667, 0.356], ["C", 0.8333, 0.0, 0.356], ["C", 0.6667, 0.1667, 0.356], ["C", 0.8333, 0.5, 0.356], ["C", 0.0, 0.8333, 0.356], ["C", 0.0, 0.3333, 0.356], ["H", 0.1667, 0.6667, 0.3332], ["H", 0.3333, 0.0, 0.3332], ["H", 0.1667, 0.1667, 0.3332], ["H", 0.3333, 0.5, 0.3332], ["H", 0.5, 0.8333, 0.3332], ["H", 0.5, 0.3333, 0.3332], ["H", 0.6667, 0.6667, 0.3332], ["H", 0.8333, 0.0, 0.3332], ["H", 0.6667, 0.1667, 0.3332], ["H", 0.8333, 0.5, 0.3332], ["H", 0.0, 0.8333, 0.3332], ["H", 0.0, 0.3333, 0.3332], ["Si", 0.9988, 0.4998, 0.0007], ["Si", 0.1657, 0.8362, 0.0003], ["Si", 0.0005, 0.0018, 0.0011], ["Si", 0.1647, 0.3335, 0.9983], ["Si", 0.3332, 0.6672, 0.9994], ["Si", 0.331, 0.1673, 0.0005], ["Si", 0.4981, 0.5026, 0.9965], ["Si", 0.6697, 0.8386, 0.0], ["Si", 0.5029, 0.0045, 0.0001], ["Si", 0.6675, 0.3349, 0.0008], ["Si", 0.8324, 0.6662, 0.0008], ["Si", 0.8303, 0.1646, 0.0001], ["C", 0.1667, 0.6687, 0.0124], ["C", 0.3348, 0.0014, 0.0131], ["C", 0.1666, 0.1679, 0.0139], ["C", 0.3332, 0.5016, 0.0124], ["C", 0.5004, 0.8353, 0.0127], ["C", 0.4992, 0.3352, 0.0117], ["C", 0.666, 0.6688, 0.0119], ["C", 0.8351, 0.0013, 0.014], ["C", 0.6664, 0.1691, 0.014], ["C", 0.8329, 0.5011, 0.0146], ["C", 0.9983, 0.8328, 0.0138], ["C", 0.9977, 0.3329, 0.0127], ["Si", 0.1666, 0.6669, 0.0533], ["Si", 0.3339, 0.0002, 0.0536], ["Si", 0.1667, 0.1672, 0.0536], ["Si", 0.3335, 0.5001, 0.0528], ["Si", 0.5, 0.8334, 0.0533], ["Si", 0.4993, 0.3337, 0.0529], ["Si", 0.666, 0.6669, 0.053], ["Si", 0.834, 0.0002, 0.0539], ["Si", 0.6666, 0.1673, 0.0538], ["Si", 0.8332, 0.4999, 0.0541], ["Si", 0.9993, 0.8328, 0.0538], ["Si", 0.9994, 0.3329, 0.0532], ["C", 0.1667, 0.5, 0.067], ["C", 0.3333, 0.8333, 0.067], ["C", 0.1667, 1.0, 0.067], ["C", 0.3333, 0.3333, 0.067], ["C", 0.5, 0.6667, 0.067], ["C", 0.5, 0.1667, 0.067], ["C", 0.6667, 0.5, 0.067], ["C", 0.8333, 0.8333, 0.067], ["C", 0.6667, 1.0, 0.067], ["C", 0.8333, 0.3333, 0.067], ["C", 0.0, 0.6667, 0.067], ["C", 0.0, 0.1667, 0.067], ["Si", 0.1667, 0.5, 0.1073], ["Si", 0.3333, 0.8333, 0.1073], ["Si", 0.1667, 1.0, 0.1073], ["Si", 0.3333, 0.3333, 0.1073], ["Si", 0.5, 0.6667, 0.1073], ["Si", 0.5, 0.1667, 0.1073], ["Si", 0.6667, 0.5, 0.1073], ["Si", 0.8333, 0.8333, 0.1073], ["Si", 0.6667, 1.0, 0.1073], ["Si", 0.8333, 0.3333, 0.1073], ["Si", 0.0, 0.6667, 0.1073], ["Si", 0.0, 0.1667, 0.1073], ["C", 0.1667, 0.6667, 0.1208], ["C", 0.3333, 0.0, 0.1208], ["C", 0.1667, 0.1667, 0.1208], ["C", 0.3333, 0.5, 0.1208], ["C", 0.5, 0.8333, 0.1208], ["C", 0.5, 0.3333, 0.1208], ["C", 0.6667, 0.6667, 0.1208], ["C", 0.8333, 0.0, 0.1208], ["C", 0.6667, 0.1667, 0.1208], ["C", 0.8333, 0.5, 0.1208], ["C", 0.0, 0.8333, 0.1208], ["C", 0.0, 0.3333, 0.1208], ["Si", 0.1667, 0.6667, 0.161], ["Si", 0.3333, 0.0, 0.161], ["Si", 0.1667, 0.1667, 0.161], ["Si", 0.3333, 0.5, 0.161], ["Si", 0.5, 0.8333, 0.161], ["Si", 0.5, 0.3333, 0.161], ["Si", 0.6667, 0.6667, 0.161], ["Si", 0.8333, 0.0, 0.161], ["Si", 0.6667, 0.1667, 0.161], ["Si", 0.8333, 0.5, 0.161], ["Si", 0.0, 0.8333, 0.161], ["Si", 0.0, 0.3333, 0.161], ["C", 1.0, 0.5, 0.1743], ["C", 0.1667, 0.8333, 0.1743], ["C", 0.0, 0.0, 0.1743], ["C", 0.1667, 0.3333, 0.1743], ["C", 0.3333, 0.6667, 0.1743], ["C", 0.3333, 0.1667, 0.1743], ["C", 0.5, 0.5, 0.1743], ["C", 0.6667, 0.8333, 0.1743], ["C", 0.5, 1.0, 0.1743], ["C", 0.6667, 0.3333, 0.1743], ["C", 0.8333, 0.6667, 0.1743], ["C", 0.8333, 0.1667, 0.1743], ["Si", 1.0, 0.5, 0.2146], ["Si", 0.1667, 0.8333, 0.2146], ["Si", 0.0, 0.0, 0.2146], ["Si", 0.1667, 0.3333, 0.2146], ["Si", 0.3333, 0.6667, 0.2146], ["Si", 0.3333, 0.1667, 0.2146], ["Si", 0.5, 0.5, 0.2146], ["Si", 0.6667, 0.8333, 0.2146], ["Si", 0.5, 1.0, 0.2146], ["Si", 0.6667, 0.3333, 0.2146], ["Si", 0.8333, 0.6667, 0.2146], ["Si", 0.8333, 0.1667, 0.2146], ["C", 0.1667, 0.6667, 0.2281], ["C", 0.3333, 0.0, 0.2281], ["C", 0.1667, 0.1667, 0.2281], ["C", 0.3333, 0.5, 0.2281], ["C", 0.5, 0.8333, 0.2281], ["C", 0.5, 0.3333, 0.2281], ["C", 0.6667, 0.6667, 0.2281], ["C", 0.8333, 0.0, 0.2281], ["C", 0.6667, 0.1667, 0.2281], ["C", 0.8333, 0.5, 0.2281], ["C", 0.0, 0.8333, 0.2281], ["C", 0.0, 0.3333, 0.2281], ["H", 0.1667, 0.6667, 0.2509], ["H", 0.3333, 0.0, 0.2509], ["H", 0.1667, 0.1667, 0.2509], ["H", 0.3333, 0.5, 0.2509], ["H", 0.5, 0.8333, 0.2509], ["H", 0.5, 0.3333, 0.2509], ["H", 0.6667, 0.6667, 0.2509], ["H", 0.8333, 0.0, 0.2509], ["H", 0.6667, 0.1667, 0.2509], ["H", 0.8333, 0.5, 0.2509], ["H", 0.0, 0.8333, 0.2509], ["H", 0.0, 0.3333, 0.2509], ["O", 0.1107, 0.7243, 0.7654], ["O", 0.5046, 0.7402, 0.6546], ["O", 0.9831, 0.1876, 0.8895], ["Si", 0.3559, 0.5718, 0.8725], ["O", 0.2952, 0.6755, 0.7942], ["O", 0.8296, 0.6435, 0.9651], ["O", 0.6978, 0.6797, 0.6682], ["O", 0.242, 0.7606, 0.9198], ["Si", 0.6577, 0.9966, 0.9488], ["O", 0.2298, 0.3992, 0.8726], ["Sr", 0.4459, 0.0902, 0.9142], ["O", 0.7231, 0.0886, 0.9177], ["Si", 0.808, 0.0642, 0.8913], ["O", 0.159, 0.3267, 0.9648], ["Si", 0.1648, 0.9924, 0.6316], ["O", 0.9798, 0.5037, 0.9657], ["Si", 0.8382, 0.2738, 0.8484], ["O", 0.1228, 0.1412, 0.8479], ["O", 0.0146, 0.9965, 0.9659], ["Sr", 0.0502, 0.3495, 0.7692], ["O", 0.2761, 0.3002, 0.675], ["O", 0.1384, 0.444, 0.6713], ["O", 0.7449, 0.1109, 0.8625], ["O", 0.6982, 0.8159, 0.7183], ["O", 0.1584, 0.8454, 0.6171], ["O", 0.1641, 0.8616, 0.9655], ["Si", 0.2707, 0.2026, 0.7017], ["O", 0.0318, 0.5929, 0.6962], ["O", 0.9962, 0.2985, 0.8383], ["O", 0.4963, 0.1126, 0.8021], ["O", 0.7398, 0.555, 0.8735], ["O", 0.3163, 0.1341, 0.6197], ["Sr", 0.7546, 0.8927, 0.7723], ["Si", 0.201, 0.7534, 0.8864], ["Si", 0.1418, 0.3044, 0.6566], ["O", 0.9052, 0.7492, 0.7051], ["O", 0.4087, 0.6224, 0.8378], ["O", 0.8346, 0.5041, 0.92], ["Si", 0.5563, 0.4415, 0.87], ["O", 0.1804, 0.3356, 0.6219], ["Sr", 0.8421, 0.0739, 0.7008], ["O", 0.7648, 0.3019, 0.8214], ["O", 0.6909, 0.8281, 0.6177], ["O", 0.1056, 0.0641, 0.7106], ["Si", 0.4033, 0.8011, 0.6402], ["Si", 0.0025, 0.433, 0.69], ["O", 0.5377, 0.6702, 0.7865], ["Si", 0.0797, 0.8485, 0.7817], ["Sr", 0.0304, 0.9265, 0.8752], ["Sr", 0.1764, 0.8618, 0.7075], ["O", 0.812, 0.655, 0.6173], ["O", 0.1564, 0.9652, 0.6642], ["Si", 0.8453, 0.3391, 0.6321], ["Si", 0.8349, 0.4985, 0.9539], ["O", 0.5232, 0.0149, 0.9646], ["O", 0.6718, 0.3425, 0.7705], ["Si", 0.6646, 0.2201, 0.7932], ["Sr", 0.3159, 0.1926, 0.816], ["Si", 0.8645, 0.5285, 0.8864], ["Sr", 0.4516, 0.7614, 0.7055], ["O", 0.6902, 0.3539, 0.9654], ["Sr", 0.9549, 0.6874, 0.6559], ["Sr", 0.5376, 0.1081, 0.7389], ["Si", 0.3869, 0.5879, 0.804], ["Si", 0.3607, 0.7191, 0.9317], ["O", 0.3743, 0.855, 0.7463], ["O", 0.0227, 0.6778, 0.8822], ["O", 0.3328, 0.8345, 0.6666], ["O", 0.5995, 0.0303, 0.6983], ["O", 0.6769, 0.8614, 0.9647], ["O", 0.3885, 0.1522, 0.7025], ["O", 0.9981, 0.1104, 0.7591], ["O", 0.2769, 0.2663, 0.7364], ["O", 0.8672, 0.3925, 0.8727], ["Si", 0.7359, 0.6996, 0.704], ["O", 0.1567, 0.8959, 0.812], ["O", 0.3097, 0.1455, 0.9648], ["O", 0.731, 0.13, 0.777], ["O", 0.3299, 0.6719, 0.9645], ["O", 0.5105, 0.3809, 0.8388], ["O", 0.3539, 0.5936, 0.911], ["O", 0.6909, 0.3262, 0.6208], ["O", 0.7967, 0.9092, 0.8915], ["O", 0.5014, 0.5083, 0.9621], ["O", 0.2958, 0.4182, 0.7948], ["O", 0.5176, 0.5419, 0.6209], ["Sr", 0.8694, 0.5508, 0.7395], ["O", 0.3112, 0.6745, 0.6174], ["Si", 0.0874, 0.257, 0.8612], ["Sr", 0.369, 0.8806, 0.8279], ["O", 0.5215, 0.8561, 0.9265], ["O", 0.7991, 0.1331, 0.9664], ["O", 0.6469, 0.5451, 0.7202], ["O", 0.856, 0.3586, 0.6661], ["O", 0.0266, 0.9967, 0.6178], ["Si", 0.129, 0.1054, 0.7448], ["Si", 0.2579, 0.7061, 0.7613], ["Si", 0.1574, 0.0008, 0.9524], ["O", 0.9953, 0.164, 0.6626], ["O", 0.2755, 0.9149, 0.8737], ["O", 0.5074, 0.5621, 0.8796], ["O", 0.501, 0.3224, 0.8955], ["O", 0.4887, 0.9566, 0.6204], ["O", 0.263, 0.6654, 0.8689], ["Si", 0.6151, 0.6905, 0.6397], ["O", 0.837, 0.194, 0.619], ["O", 0.1748, 0.0243, 0.9189], ["Sr", 0.6538, 0.6897, 0.9249], ["O", 0.9117, 0.7874, 0.7762], ["Sr", 0.5126, 0.4558, 0.763], ["Sr", 0.3033, 0.344, 0.9279], ["Sr", 0.5108, 0.1201, 0.6625], ["O", 0.178, 0.001, 0.7608], ["O", 0.9798, 0.4861, 0.6183], ["O", 0.2221, 0.5691, 0.7424], ["O", 0.9433, 0.3326, 0.7179]]}, "definitions": "The barrier for holes is the channel's valence edge less the insulator's, and that for electrons is the insulator's conduction edge less the channel's. By our own rule, the glass's valence edge passes over one filled level for every 20 anions, which in oxides usually puts it 0.2 to 0.7 eV under the highest, and with nitrogen can put it further. Its conduction edge passes over up to as many empty levels that are spread over fewer than ten atoms.", "run_times": ["r²SCAN and HSE06 on the channel's crystal (8 atoms): 8 s on 16 vCPUs (Intel Xeon).", "melt, quench and vibrations of the glass with PET-MAD, 6 runs (112 atoms): 1,061 to 1,990 s each on 4 vCPUs (AMD EPYC, Intel Xeon).", "r²SCAN relaxation of the glass in the DFT code, 6 runs (112 atoms): 178 to 519 s each on 16 vCPUs (AMD EPYC, Intel Xeon).", "levels of the glass in the DFT code, once with HSE06 and twice with dielectric-dependent PBE0, 6 runs (112 atoms): 252 to 807 s each on 16 vCPUs (AMD EPYC).", "melt and quench of the insulator on the channel with PET-MAD, 10 runs (284 atoms): 754 to 1,979 s each on 16 vCPUs (AMD EPYC, Intel Xeon).", "r²SCAN relaxation of the stack in the DFT code, 10 runs (380 atoms): 244 to 595 s each on 16 vCPUs (AMD EPYC, Intel Xeon)."]}